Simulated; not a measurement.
{"formula": "Cm(NO3)(SO4)·3H2O", "space_group": "P2_1/m", "property": "relaxed structure and formation energy", "method": {"name": "r²SCAN+rVV10", "program": "dft", "known_error": "On molecular and organic crystals with hydrogen in our tests, none with a Hubbard U, it put 14 formation energies 0.1 eV per atom below their measured enthalpies, and made volumes 5% too small, on average."}, "notes": ["DFT took every step of the relaxation. No distortion of lower symmetry was looked for, except any that an order of spins or orbitals brings, so the crystal may be unstable against one.", "The values with spin–orbit coupling rest on a further run, with no atom moved and the spins started along c. All the others leave it out. With Pa to Cm we haven't tested the coupling's effect on the formation energy against measurement, and it can differ much between functionals and between programs.", "The hull is built from a list of measured and predicted phases of these elements, in the same method. Most of those were relaxed by a learned potential and then loosely by DFT, which in a few left the potential's cell as it was.", "In our tests the cohesive energies of Th to Cm missed by up to 1 eV per atom.", "The density takes Cm's mass number as 247.", "The formation energy leaves out zero-point energy, which matters with so much hydrogen.", "A label such as H1 counts that element's sites, in the structure's order.", "Our list of phases has no other structure of this formula, so none was compared.", "Nearly all the compounds of Cm from which the hull is built are copies of like elements' compounds, so a missing competing phase is likelier than usual.", "Curium has no stable isotope, so this crystal is radioactive.", "The gap in r²SCAN+rVV10 is typically 20 to 30% too narrow, by our tests.", "With spin–orbit coupling a gap in r²SCAN+rVV10 is usually too narrow, so it needn't be nearer the real one than the gap without.", "r²SCAN+rVV10 can choose the wrong magnetic order, or give one to a crystal that really has none."], "caution": "Some of these results are doubtful; see the notes after them.", "structure": {"cell": {"a": 6.078, "b": 6.947, "c": 8.866, "beta": 93.8}, "sites": [["N", "2e", 0.1775, 0.25, 0.023], ["H", "4f", 0.025, 0.0508, 0.2722], ["H", "4f", 0.102, 0.5847, 0.4054], ["H", "4f", 0.2773, 0.636, 0.0573], ["Cm", "2e", 0.3482, 0.25, 0.7117], ["S", "2e", 0.4999, 0.25, 0.3813], ["O", "2e", 0.079, 0.25, 0.1398], ["O", "2e", 0.2773, 0.25, 0.4416], ["O", "2e", 0.6814, 0.25, 0.8833], ["O", "2e", 0.6573, 0.25, 0.518], ["O", "4f", 0.0248, 0.0487, 0.6612], ["O", "4f", 0.2283, 0.0953, 0.9592], ["O", "4f", 0.4735, 0.578, 0.7127]], "relaxed_in": "r²SCAN+rVV10", "before_relaxation": {"source": "a guess, made by putting other elements into another crystal's structure, with its cell estimated from like compounds, by learned potentials and a fit to DFT's volumes", "space_group": "P2_1/m", "cell": {"a": 6.15, "b": 6.96, "c": 8.911, "beta": 93.67}, "sites": [["N", "2e", 0.1804, 0.25, 0.0321], ["H", "4f", 0.0216, 0.0526, 0.2708], ["H", "4f", 0.1019, 0.5878, 0.3994], ["H", "4f", 0.2855, 0.6354, 0.0537], ["Cm", "2e", 0.3447, 0.25, 0.7148], ["S", "2e", 0.514, 0.25, 0.3888], ["O", "2e", 0.0887, 0.25, 0.1513], ["O", "2e", 0.2939, 0.25, 0.4471], ["O", "2e", 0.664, 0.25, 0.8919], ["O", "2e", 0.6671, 0.25, 0.5249], ["O", "4f", 0.024, 0.0515, 0.6658], ["O", "4f", 0.2286, 0.0953, 0.9676], ["O", "4f", 0.4588, 0.5791, 0.7043]]}}, "values": {"formation_energy_eV_per_atom": -1.446, "energy_above_hull_meV_per_atom": 0, "cohesive_energy_eV_per_atom": 4.32, "band_gap_eV": 3.4, "gap_is_direct": false, "least_direct_gap_eV": 3.45, "density_g_per_cm3": 4.08, "volume_Å3_per_atom": 9.83, "magnetic_order": "antiferromagnetic", "kind_of_order_is_decided_in_this_method": false, "net_moment_μB_per_formula_unit": 0.0, "formation_energy_with_spin_orbit_eV_per_atom": -1.441, "band_gap_with_spin_orbit_eV": 2.68, "dimensions_of_bonding": 1, "is_polar": false, "nearest_neighbours_Å": {"H–O": 0.97, "N–O": 1.23, "S–O": 1.47, "Cm–O": 2.4}, "neighbours": {"N": "3 O (1 at 1.23 and 2 at 1.26 Å)", "H1, H2 and H3": "1 O at 0.97 Å, facing 1 O at 1.84 to 1.95 Å (O–H···O 156 to 173°)", "Cm": "9 O at 2.40 to 2.63 Å", "S": "4 O (2 at 1.47 and 2 at 1.49 Å)", "O1": "1 N at 1.23 Å", "O2, O4 and O7": "1 S at 1.47 to 1.49 Å and 1 Cm at 2.40 to 2.63 Å", "O3 and O5": "2 H at 0.97 Å (107 to 109° apart) and 1 Cm at 2.43 to 2.45 Å", "O6": "1 N at 1.26 Å and 1 Cm at 2.59 Å"}, "lowest_mixture_of_other_formulas": [{"formula": "Cm(NO3)3·6H2O", "space_group": "P-1", "share_of_atoms": 0.544, "formation_energy_eV_per_atom": -1.074, "structure_is_by_analogy": true}, {"formula": "Cm2(SO4)3·8H2O", "space_group": "C2/c", "share_of_atoms": 0.27, "formation_energy_eV_per_atom": -1.588, "structure_is_by_analogy": true}, {"formula": "Cm2(SO4)3", "space_group": "C2/c", "share_of_atoms": 0.186, "formation_energy_eV_per_atom": -2.278, "structure_is_by_analogy": true}], "energy_above_that_mixture_meV_per_atom": -9}, "notes_on_the_results": {"notes": ["The lowest orders that were compared lie within 1 meV per magnetic atom of each other, so in this method the crystal would order only below about 10 K, if at all, unless other pairs of spins couple more strongly.", "Through its 3 O, N shares an edge with 1 Cm. Through its 9 O, Cm shares edges with 1 N and 1 S, and corners with 2 S. Through its 4 O, S shares an edge with 1 Cm, and corners with 2 Cm.", "The strongest bonds, judged by their lengths, form chains, and the shortest contact between those is H–O at 1.84 Å. Between atoms other than H it is O–O at 2.81 Å.", "The formation energy is relative to N₂ molecules, H₂ molecules, antiferromagnetic distorted double hcp Cm, orthorhombic S₈ and O₂ molecules.", "The relaxed crystal is itself among the listed phases, one built by analogy with a form of NH₆NdSO₁₀.", "The magnetic order is undecided, since the lowest states are too close to rank with confidence.", "The gap depends on the order: in r²SCAN+rVV10 and on the same k-points, another state, with a net moment of 7.0 μB per formula unit, has a gap that is 0.07 eV narrower.", "The band gap is indirect, from the zone-boundary point k = (0.5, 0.5, 0) to the zone-boundary point k = (0, 0, 0.5). The least direct gap lies at the zone-boundary point k = (0, 0, 0.5). Here k is in the reciprocal axes of the conventional cell."]}, "run_times": {"relaxation_and_ground_state": ["r²SCAN+rVV10 single point, 14 runs (spin-polarised): from 11 s (38 atoms, 24 k-points, light settings) to 57 s (76 atoms, 12 k-points, light settings) on 16 vCPUs, summing to 7.3 min.", "r²SCAN+rVV10 relaxation, 3 runs (38 atoms, spin-polarised): from 2.6 min (120 k-points, 2 steps) to 5.3 min (24 k-points, 16 steps) on 16 vCPUs (Intel Xeon), summing to 12 min.", "r²SCAN+rVV10 single point with band energies, 3 runs (38 atoms, spin-polarised): from 38 s (24 k-points, bands at 13 k-points) to 3.4 min (120 k-points, bands at 79 k-points) on 16 vCPUs, summing to 7.2 min.", "r²SCAN+rVV10+SOC single point with band energies, 2 runs (38 atoms, 24 k-points): 6.4 min (bands at 13 k-points) and 17 min (with a search for the band edges over many further k-points) on 16 vCPUs.", "Together these used 13 vCPU-hours."]}}